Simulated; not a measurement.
{"formula": "Ba2BiSbO6", "space_group": "C2/m", "property": "effective masses", "method": {"name": "r²SCAN without spin–orbit coupling or phonons, as the bare bands' conductivity masses, averaged over each edge's carriers at 300 K", "program": "The DFT code and BoltzTraP2 26.3.1", "known_error": "Without spin–orbit coupling, masses in compounds of Tl, Pb, Bi, Po or At can be far off, and in our tests on two lead chalcogenides were about four times the measured ones or more."}, "notes": ["A carrier's mass is the harmonic mean over directions.", "The distance to the next band is the least at one k-point, among the states within 0.1 eV of the edge.", "Spin–orbit coupling on its heavy atoms can change the masses markedly.", "Coordinates of k are in the reciprocal axes of the conventional cell.", "The remaining notes are on the crystal's structure and ground state.", "With spin–orbit coupling a gap in r²SCAN is usually too narrow, so it needn't be nearer the real one than the gap without."], "values": {"electron_mass_mₑ": 0.36, "electron_masses_by_direction_mₑ": {"along b": 0.34, "at 13° from a": 0.36, "at 13° from the normal to the ab plane": 0.39}, "electron_density_of_states_mass_mₑ": 0.48, "effective_density_of_conduction_states_at_300_K_per_cm3": 8.3e+18, "conduction_bottom_at": "zone-boundary point k = (0, 0, 0.5)", "distance_to_the_next_conduction_band_eV": 2.26, "hole_mass_mₑ": 0.79, "hole_masses_by_direction_mₑ": {"at 2° from c": 0.59, "along b": 0.6, "at 2° from the normal to the bc plane": 2.5}, "hole_density_of_states_mass_mₑ": 2.1, "effective_density_of_valence_states_at_300_K_per_cm3": 7.7e+19, "valence_top_at": "zone-boundary point k = (0.5, 0.5, −0.5)", "distance_to_the_next_valence_band_eV": 1.1}, "structure": {"cell": {"a": 10.466, "b": 6.041, "c": 6.094, "beta": 125.32}, "sites": [["Ba", "4i", 0.2489, 0, 0.7459], ["Bi", "2a", 0, 0, 0], ["Sb", "2d", 0, 0.5, 0.5], ["O", "4i", 0.2692, 0, 0.2142], ["O", "8j", 0.0293, 0.2667, 0.2998]], "relaxed_in": "r²SCAN", "starting_structure": "a measured one from the Crystallography Open Database"}, "ground_state": {"method": "r²SCAN", "program": "dft", "energy_above_hull_meV_per_atom": 0, "magnetic_order": "none"}, "notes_on_the_results": {"notes": ["The remaining notes are on the crystal's structure and ground state.", "Without spin–orbit coupling, a wide gap in r²SCAN of an oxide of Bi is typically within about 10% of the measured edge of absorption."]}, "run_times": {"this_property": ["r²SCAN single point with band energies (10 atoms, 4×4×4 k-mesh, bands at 100 k-points): 10 s on 4 vCPUs (AMD EPYC).", "r²SCAN single point with band energies, 4 runs (10 atoms, 4×4×4 k-mesh): from 7 s (bands at 275 k-points) to 11 s (bands at 262 k-points) on 16 vCPUs, summing to 33 s.", "BoltzTraP2, band interpolation and Boltzmann transport (10 atoms, 2 bands, 597 irreducible k-points): 7 s on 4 vCPUs (Intel Xeon).", "Together these used 9.9 vCPU-minutes."]}}